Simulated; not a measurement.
{"formula": "Cu(IO3)2", "space_group": "P2_1/m", "property": "relaxed structure and formation energy", "method": {"name": "r²SCAN+rVV10", "program": "our DFT code", "known_error": "On layered crystals in our tests, it missed measured formation enthalpies by 0.08 eV per atom and volumes by 1.9% on average. Its competing phases and elements may have used one too. Put on one zero, their energies agreed within 0.13 meV per atom in nine of ten, but about one magnetic run in fifty ended in another state."}, "notes": ["A learned potential took the relaxation's first steps, and DFT finished it. No distortion of lower symmetry was looked for, except any that an order of spins or orbitals brings, so the crystal may be unstable against one.", "The values with spin–orbit coupling rest on a further run, with no atom moved and the spins started along c. All the others leave it out. In our tests on six compounds, our DFT code and VASP differed by 0.01 eV per atom on average in the coupling's effect on the formation energy.", "The hull is built from a list of measured and predicted phases of these elements, in the same method. Most of those were relaxed by a learned potential and then loosely by DFT, which in a few left the potential's cell as it was.", "In our tests the cohesive energies of 22 transition metals missed by 0.4 eV per atom on average, and a compound carries its elements' errors in proportion.", "A label such as I1 counts that element's sites, in the structure's order.", "The formation energy is relative to fcc Cu, solid I₂ and O₂ molecules.", "Without a U, the gap in r²SCAN+rVV10 of a compound with moments on an open d shell can be several times too narrow.", "r²SCAN+rVV10 can choose the wrong magnetic order, or give one to a crystal that really has none."], "caution": "Some of these results are doubtful; see the notes after them.", "structure": {"cell": {"a": 4.943, "b": 6.276, "c": 8.157, "beta": 91.91}, "sites": [["Cu", "2a", 0, 0, 0], ["I", "2e", 0.0271, 0.25, 0.6563], ["I", "2e", 0.4645, 0.25, 0.2639], ["O", "2e", 0.1378, 0.25, 0.8804], ["O", "2e", 0.6995, 0.25, 0.1023], ["O", "4f", 0.2393, 0.0309, 0.1913], ["O", "4f", 0.2478, 0.0349, 0.5956]], "relaxed_in": "r²SCAN+rVV10", "before_relaxation": {"source": "a calculated one from the Materials Project", "space_group": "P2_1/m", "cell": {"a": 4.977, "b": 6.303, "c": 8.19, "beta": 92.04}, "sites": [["Cu", "2a", 0, 0, 0], ["I", "2e", 0.0286, 0.25, 0.6566], ["I", "2e", 0.4637, 0.25, 0.2624], ["O", "2e", 0.1333, 0.25, 0.8803], ["O", "2e", 0.6958, 0.25, 0.1012], ["O", "4f", 0.2387, 0.0329, 0.1915], ["O", "4f", 0.2472, 0.0356, 0.5979]]}}, "values": {"formation_energy_eV_per_atom": -0.456, "energy_above_hull_meV_per_atom": 0, "cohesive_energy_eV_per_atom": 3.14, "band_gap_eV": 1.08, "gap_is_direct": false, "least_direct_gap_eV": 1.21, "density_g_per_cm3": 5.43, "volume_Å3_per_atom": 14.05, "magnetic_order": "ferromagnetic", "kind_of_order_is_decided_in_this_method": false, "net_moment_μB_per_formula_unit": 1.0, "formation_energy_with_spin_orbit_eV_per_atom": -0.442, "band_gap_with_spin_orbit_eV": 1.07, "dimensions_of_bonding": 2, "is_polar": false, "nearest_neighbours_Å": {"I–O": 1.79, "Cu–O": 1.94}, "neighbours": {"Cu": "6 O (2 at 1.94, 2 at 1.98 and 2 at 2.33 Å) [CuO₆ octahedron, uneven bonds, angles 83 to 97°]", "I1 and I2": "3 O at 1.79 to 1.89 Å [IO₃ trigonal pyramid]", "O1": "1 I at 1.89 Å and 2 Cu at 1.98 Å", "O2": "1 I at 1.79 Å and 2 Cu at 2.33 Å", "O3": "1 I at 1.85 Å and 1 Cu at 1.94 Å (I–O–Cu 133°)", "O4": "1 I at 1.82 Å"}, "shortest_distances_of_other_pairs_Å": {"Cu–Cu": 3.14}, "lowest_mixture_of_other_formulas": [{"formula": "I2O5", "space_group": "P2_1/c", "share_of_atoms": 0.778, "formation_energy_eV_per_atom": -0.289, "structure_is_from": "the Materials Project"}, {"formula": "CuO", "space_group": "C2/c", "share_of_atoms": 0.222, "formation_energy_eV_per_atom": -0.803, "structure_is_from": "the Materials Project"}], "energy_above_that_mixture_meV_per_atom": -52}, "measured": ["Measured on Cu(IO3)2 (phase not stated): density 5.241 g/cm³ (monoclinic).", "Measured on Cu(IO3)2 (monoclinic): density 5.24 g/cm³.", "Measured on Cu(IO3)2 (phase not stated): formation enthalpy -389.5 kJ/mol, or -0.4485 eV/atom (298 K).", "Measured on Cu(IO3)2 (phase not stated): formation enthalpy -388 kJ/mol, or -0.447 eV/atom (298.15 K).", "Measured on Cu(IO3)2 (monoclinic): formation enthalpy -411 kJ/mol."], "notes_on_the_results": {"notes": ["Another state ties with parallel spins, which are shown by convention.", "Through its 6 O, Cu shares edges with 2 Cu, and corners with 6 I. Through its 3 O, I1 shares corners with 2 Cu. Through its 3 O, I2 shares corners with 4 Cu.", "The strongest bonds, judged by their lengths, form layers, and the shortest contact between those is O–O at 2.89 Å.", "Another structure of this formula, one from the Materials Project in space group P2_1, lies 4 meV per atom above the crystal, which counts as a tie, and has nearly the same volume.", "The relaxed crystal is itself among the listed phases, one from the Materials Project, and the Materials Project or the COD lists a sample in its space group.", "The magnetic order is undecided, since the lowest states are too close to rank with confidence.", "The gap depends on the order: in r²SCAN+rVV10 and on the same k-points, another state, with opposed spins and no net moment, has a gap that is 0.11 eV wider.", "The band gap is indirect, from the zone-boundary point k = (0.5, 0, 0) to a point near k = (0, 0.08, 0). Both edges of the gap belong to the minority spin. The least direct gap within one spin lies at a point near k = (0.32, 0.03, −0.1). Here k is in the reciprocal axes of the conventional cell."]}, "run_times": {"relaxation_and_ground_state": ["Our DFT code, r²SCAN+rVV10 single point, 2 runs (18 atoms): 11 s (40 k-points, light settings) and 19 s (36 k-points, spin-polarised) on 4 vCPUs.", "Our DFT code, r²SCAN+rVV10 single point, 18 runs (spin-polarised, light settings): from 8 s (18 atoms, 48 k-points) to 29 s (72 atoms, 12 k-points) on 16 vCPUs, summing to 4.0 min.", "Our DFT code, r²SCAN+rVV10 relaxation (18 atoms, 36 k-points, spin-polarised, 10 steps): 56 s on 4 vCPUs (Intel Xeon Platinum 8488C).", "Our DFT code, r²SCAN+rVV10 relaxation, 2 runs (spin-polarised, 2 steps): 4 s (18 atoms, 144 k-points) and 4 s (36 atoms, 80 k-points) on one H100 GPU.", "Our DFT code, r²SCAN+rVV10 relaxation (18 atoms, 160 k-points, spin-polarised, 2 steps): 23 s on 16 vCPUs (AMD EPYC).", "Our DFT code, r²SCAN+rVV10 single point with band energies, 4 runs (18 atoms, spin-polarised): from 13 s (24 k-points, bands at 18 k-points) to 56 s (160 k-points, bands at 94 k-points) on 4 vCPUs, summing to 2.4 min.", "Our DFT code, r²SCAN+rVV10+SOC single point with band energies (18 atoms, 24 k-points, bands at 18 k-points): 4.8 min on 4 vCPUs (Intel Xeon Platinum 8488C).", "Together these used 1.8 vCPU-hours and 8 s of an H100."]}}